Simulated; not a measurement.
{"material": "amorphous Ge₂₈Sn₈Te₆₄", "family": "selector and phase-change alloys", "design": {"base": "Te", "second": "Sn", "second_percent": 8, "third": "Ge", "third_percent": 28, "fourth": null, "fourth_percent": 0}, "nominal_atomic_percent": {"Ge": 28.0, "Sn": 8.0, "Te": 64.0}, "method": "One cell of this glass, which learned potentials quenched from the melt and DFT then relaxed. One cell's values scatter about the glass's. The melts were cooled under a load, which was chosen to bring six trial glasses near their measured densities. So fast a quench leaves more disorder than a real glass has, and the composition may really crystallise or unmix. The cells were relaxed in r²SCAN+rVV10 at one k-point, without spin, first by VASP and then more tightly by our DFT code, which moved this cell's atoms by up to 0.04 Å. The density, the neighbours, the spectrum and HSE06's levels are our DFT code's, of the cells as it left them. The moduli, the formation energy and any dielectric constant are VASP's, of the cells as VASP had left them. A cell counts as relaxed if no force is over 0.15 eV/Å. A learned potential proposes how the ions follow a strain or a field, and directions in which it slides are pinned. That can leave one cell's modulus a fifth too high. The moduli are Voigt's averages, an upper bound. Neighbours are counted within 0.4 Å of the sum of their covalent radii but not across four-membered rings, and their means are over the atoms. The mean bond length averages each kind of bond's median. The formation energy is from the elements' crystals and molecules, whose runs had their own cutoff and k-meshes, with no correction. The electrons' responses are plain r²SCAN's. The spectrum is our DFT code's, of independent electrons on a 2×2×2 mesh, with the empty bands raised by HSE06's shift. Tauc's line is fitted where α is 100,000 to 400,000 per cm. The index is at 1550 nm, from that spectrum alone. The index leaves out the defects' absorption, below the Tauc gap or under 0.25 eV in r²SCAN. A nearly gapless cell's index can be a fifth from the others'. In plain r²SCAN this cell's gap is 0.29 eV at Γ, but 0.01 eV on the spectrum's mesh, so a gap at Γ overstates its band gap.", "check_against_measurements": {"summary": "Against measurements on chalcogenide films and glasses, this method's mean error, and its root-mean-square error in a change, were: density 3% low and 4% (32 cases, and 1 with no value); Young's modulus 14% low and 20% (32 cases); index 7% high and 11% (18 cases); dielectric constant κ 4% high and 24% (8 cases, and 2 with no value); Tauc gap 22% low and 29% (27 cases). Over amorphous materials of all sorts, they were 1% high and 2% for 50 bond lengths, and 1% high and 13% for 53 coordination numbers. Between like materials the Tauc gap did no better than predicting no change. There were too few cases to judge dielectric constant κ. No formation energy or thermal conductivity was compared. The check didn't have our DFT code's relaxation, spectra and levels, so the errors with those are untested.", "properties": {"density": {"bar": "met", "least_change_taken_as_resolved": "10%"}, "Young's modulus": {"bar": "missed, with an error in a change of 20%, against a bar of 13% and 44% for predicting no change", "least_change_taken_as_resolved": "22%"}, "refractive index": {"bar": "missed, with an error in a change of 11%, against a bar of 3.5% and 22% for predicting no change", "least_change_taken_as_resolved": "13%"}, "mean bond length": {"bar": "missed, with an error in a change of 2.7% among films, against a bar of 2% and 22% for predicting no change", "least_change_taken_as_resolved": "4%"}, "mean coordination number": {"bar": "missed, with an error in a change of 13% (15% among films), against a bar of 10% and 69% for predicting no change", "least_change_taken_as_resolved": "17%"}}, "failed": {"Tauc gap, between like materials": "an error in a change of 29%, against a bar of 9% and 24% for predicting no change"}}, "atoms_in_the_cell": {"Ge": 28, "Sn": 8, "Te": 64}, "density_g_per_cm3": 5.554, "youngs_modulus_gpa": null, "mean_coordination": 2.74, "mean_bond_length_angstrom": 2.744, "formation_energy_ev_per_atom": 0.026, "refractive_index": 4.636, "bulk_modulus_gpa": null, "shear_modulus_gpa": null, "hse06_gap_between_levels_at_gamma_ev": 0.402, "failures": ["It gave no response to a field. As VASP had left it, its gap in r²SCAN is under 0.25 eV, which is too narrow for a finite field."], "structure_from_the_learned_potential": {"cubic_cell_side_angstrom": 14.789, "positions_angstrom": {"Ge": [[3.986, 3.994, 1.352], [14.5, 5.345, 8.529], [9.512, 12.31, 2.371], [11.103, 4.295, 4.086], [12.318, 3.863, 10.507], [9.94, 10.207, 10.03], [8.659, 6.938, 3.326], [9.705, 3.629, 0.838], [2.442, 11.276, 11.467], [10.366, 14.709, 14.744], [0.39, 13.438, 8.223], [8.146, 11.992, 13.741], [4.067, 13.127, 1.643], [2.101, 0.122, 11.498], [2.934, 10.398, 4.528], [5.566, 9.536, 1.628], [1.798, 2.911, 2.047], [9.09, 9.499, 6.113], [8.075, 5.658, 11.643], [5.272, 11.286, 5.7], [9.142, 11.867, 6.821], [5.457, 1.358, 12.843], [2.328, 8.748, 0.244], [14.475, 4.571, 4.781], [6.174, 3.163, 9.82], [0.918, 10.67, 1.104], [9.488, 1.665, 9.053], [3.346, 4.737, 5.318]], "Sn": [[1.501, 9.98, 8.132], [6.677, 7.014, 0.943], [11.959, 11.126, 14.334], [12.783, 1.865, 7.012], [6.292, 6.259, 6.864], [7.151, 2.793, 4.782], [3.64, 0.681, 7.499], [2.047, 7.242, 10.97]], "Te": [[6.741, 8.737, 5.326], [3.574, 2.443, 11.476], [4.223, 10.597, 14.389], [7.609, 10.173, 11.408], [11.807, 1.291, 10.254], [2.035, 1.192, 5.043], [7.105, 7.314, 9.393], [3.744, 9.438, 9.905], [10.399, 13.136, 12.646], [8.717, 4.138, 9.055], [0.836, 0.981, 9.226], [11.3, 2.287, 14.062], [13.214, 2.486, 3.893], [5.582, 4.904, 3.278], [11.815, 9.536, 11.645], [13.487, 9.973, 6.357], [0.136, 12.319, 13.902], [6.179, 11.672, 3.098], [1.503, 5.551, 3.24], [9.595, 13.476, 4.834], [1.007, 8.651, 5.414], [4.384, 0.498, 3.667], [5.421, 1.813, 0.61], [4.013, 13.421, 10.174], [7.903, 1.967, 12.224], [9.467, 2.125, 2.908], [13.161, 13.733, 6.6], [13.49, 9.635, 2.112], [14.766, 11.687, 10.13], [9.905, 8.22, 8.234], [2.49, 12.548, 6.969], [3.553, 6.987, 6.761], [14.485, 7.848, 9.232], [11.941, 4.978, 8.146], [11.869, 13.465, 1.73], [14.439, 5.983, 0.5], [8.798, 5.232, 5.537], [8.017, 14.115, 1.012], [2.542, 0.596, 0.344], [12.758, 6.416, 5.177], [0.749, 9.168, 12.737], [5.415, 13.542, 12.63], [1.813, 12.322, 2.976], [0.762, 3.59, 14.454], [5.353, 5.601, 10.884], [7.704, 0.078, 10.046], [5.128, 3.336, 7.254], [6.939, 12.117, 8.13], [8.161, 8.031, 13.17], [9.871, 1.308, 6.509], [10.499, 8.795, 4.093], [11.128, 5.13, 12.504], [10.832, 5.79, 1.804], [11.026, 12.165, 8.596], [13.184, 6.998, 12.984], [7.596, 4.404, 14.339], [13.211, 11.601, 4.145], [0.123, 4.125, 10.824], [5.85, 14.184, 5.826], [4.166, 5.978, 14.465], [3.603, 8.384, 2.949], [1.118, 3.84, 6.875], [14.526, 0.077, 0.104], [9.246, 10.189, 0.768]]}}, "structure_relaxed_by_dft": {"cubic_cell_side_angstrom": 14.938, "positions_angstrom": {"Ge": [[4.071, 4.057, 1.406], [14.645, 5.402, 8.691], [9.43, 12.24, 2.449], [11.093, 3.936, 4.327], [12.386, 3.97, 10.708], [10.014, 10.237, 9.908], [8.797, 6.81, 3.227], [9.756, 3.504, 0.947], [2.439, 11.42, 11.792], [10.604, 14.714, 0.013], [0.749, 13.594, 8.204], [8.31, 12.248, 13.696], [3.991, 13.11, 1.647], [2.329, 0.124, 11.536], [2.676, 9.946, 4.863], [5.597, 9.621, 1.641], [1.743, 3.036, 1.838], [9.136, 9.578, 5.945], [8.211, 5.959, 11.472], [5.199, 10.819, 5.469], [8.951, 11.949, 6.631], [5.598, 1.443, 13.1], [2.279, 8.91, 0.232], [14.606, 4.488, 4.814], [6.306, 3.282, 10.007], [0.89, 10.753, 1.252], [9.621, 1.798, 9.153], [3.265, 4.832, 5.307]], "Sn": [[1.8, 9.995, 8.303], [6.966, 7.239, 0.723], [12.07, 11.142, 14.425], [13.034, 1.818, 7.162], [6.198, 6.355, 6.859], [7.171, 2.93, 5.129], [3.975, 0.699, 7.414], [1.988, 7.372, 11.413]], "Te": [[6.801, 8.707, 5.105], [3.75, 2.479, 11.606], [4.177, 10.827, 14.638], [7.722, 10.481, 11.275], [11.848, 1.407, 10.496], [2.027, 1.163, 5.242], [7.027, 7.508, 9.367], [3.8, 9.486, 10.435], [10.721, 13.286, 12.748], [8.859, 4.302, 9.157], [1.314, 1.001, 9.148], [11.642, 2.149, 14.666], [13.37, 2.333, 4.036], [5.612, 4.85, 3.467], [11.967, 9.808, 11.479], [13.819, 10.014, 6.581], [0.13, 12.551, 14.323], [6.153, 11.83, 3.137], [1.45, 5.706, 3.32], [9.756, 13.577, 4.802], [0.341, 8.094, 5.246], [4.083, 0.654, 3.417], [5.629, 1.954, 0.71], [4.3, 13.472, 10.497], [8.002, 2.197, 12.332], [9.286, 2.068, 3.085], [13.615, 13.902, 6.696], [13.606, 9.69, 2.224], [0.212, 11.846, 10.091], [9.919, 8.293, 8.07], [3.021, 12.781, 7.205], [3.436, 7.16, 6.703], [14.849, 7.908, 9.385], [12.062, 5.106, 8.351], [11.883, 13.291, 1.791], [14.507, 6.137, 0.479], [8.826, 5.431, 5.649], [8.181, 14.21, 0.934], [2.457, 0.697, 0.375], [12.801, 6.281, 5.267], [0.589, 9.432, 12.967], [5.431, 13.786, 13.04], [1.947, 12.184, 3.211], [1.049, 4.012, 14.398], [5.43, 5.845, 11.005], [7.623, 0.36, 9.947], [5.174, 3.657, 7.472], [6.507, 12.025, 7.527], [8.338, 8.416, 13.14], [10.105, 1.382, 6.628], [10.469, 8.895, 3.86], [11.146, 5.184, 12.717], [11.002, 5.527, 2.044], [10.608, 12.365, 8.566], [13.096, 7.12, 13.215], [7.848, 4.427, 14.36], [13.335, 11.574, 4.286], [0.028, 4.189, 10.987], [6.132, 0.016, 5.173], [4.382, 6.129, 14.736], [3.675, 8.352, 2.994], [1.064, 3.902, 6.982], [14.744, 14.847, 0.867], [9.177, 10.234, 0.515]]}}, "structure_as_vasp_had_left_it": {"cubic_cell_side_angstrom": 14.95, "positions_angstrom": {"Ge": [[4.071, 4.063, 1.39], [14.661, 5.417, 8.693], [9.427, 12.233, 2.479], [11.098, 3.956, 4.323], [12.399, 3.967, 10.704], [10.023, 10.246, 9.934], [8.792, 6.85, 3.223], [9.76, 3.505, 0.943], [2.44, 11.429, 11.791], [10.609, 14.718, 0.028], [0.741, 13.599, 8.208], [8.312, 12.247, 13.722], [3.975, 13.158, 1.648], [2.337, 0.103, 11.544], [2.677, 9.943, 4.876], [5.594, 9.647, 1.642], [1.748, 3.029, 1.839], [9.161, 9.594, 5.966], [8.217, 5.957, 11.477], [5.211, 10.834, 5.484], [8.972, 11.968, 6.653], [5.606, 1.435, 13.098], [2.289, 8.935, 0.232], [14.618, 4.489, 4.815], [6.316, 3.277, 10.012], [0.888, 10.767, 1.258], [9.628, 1.798, 9.16], [3.276, 4.831, 5.31]], "Sn": [[1.783, 10.0, 8.301], [6.952, 7.269, 0.721], [12.086, 11.149, 14.471], [13.045, 1.829, 7.175], [6.208, 6.364, 6.863], [7.187, 2.947, 5.117], [3.962, 0.708, 7.435], [1.985, 7.373, 11.42]], "Te": [[6.824, 8.724, 5.123], [3.749, 2.471, 11.611], [4.176, 10.859, 14.646], [7.724, 10.48, 11.305], [11.866, 1.397, 10.493], [2.024, 1.172, 5.243], [7.039, 7.518, 9.372], [3.795, 9.487, 10.432], [10.73, 13.285, 12.775], [8.872, 4.309, 9.159], [1.299, 0.996, 9.16], [11.646, 2.144, 14.675], [13.373, 2.334, 4.042], [5.621, 4.86, 3.448], [11.973, 9.815, 11.519], [13.826, 10.001, 6.587], [0.115, 12.556, 14.33], [6.162, 11.85, 3.144], [1.451, 5.698, 3.309], [9.78, 13.595, 4.821], [0.351, 8.082, 5.257], [4.101, 0.664, 3.432], [5.624, 1.945, 0.701], [4.305, 13.464, 10.472], [8.01, 2.215, 12.342], [9.289, 2.062, 3.078], [13.627, 13.911, 6.684], [13.622, 9.684, 2.23], [0.197, 11.85, 10.096], [9.936, 8.297, 8.091], [3.028, 12.79, 7.231], [3.444, 7.178, 6.692], [14.838, 7.923, 9.407], [12.079, 5.094, 8.335], [11.89, 13.297, 1.813], [14.497, 6.113, 0.486], [8.834, 5.446, 5.646], [8.184, 14.213, 0.955], [2.462, 0.671, 0.36], [12.801, 6.278, 5.257], [0.586, 9.434, 12.982], [5.455, 13.788, 13.024], [1.941, 12.201, 3.218], [1.043, 4.0, 14.401], [5.43, 5.854, 11.007], [7.626, 0.362, 9.944], [5.199, 3.66, 7.459], [6.518, 12.061, 7.537], [8.368, 8.412, 13.167], [10.111, 1.403, 6.627], [10.491, 8.923, 3.869], [11.148, 5.181, 12.711], [10.997, 5.543, 2.034], [10.633, 12.376, 8.591], [13.103, 7.118, 13.227], [7.837, 4.426, 14.376], [13.365, 11.582, 4.3], [0.031, 4.198, 10.993], [6.156, 0.031, 5.181], [4.377, 6.134, 14.719], [3.673, 8.357, 2.986], [1.073, 3.908, 6.984], [14.75, 14.858, 0.86], [9.19, 10.226, 0.529]]}}, "notes_on_the_results": {"why_null": "Values of youngs_modulus_gpa, bulk_modulus_gpa and shear_modulus_gpa that aren't known to be sound are left out."}, "run_times": ["melt and quench on a learned NEP in LAMMPS, and an anneal on PET-MAD-S 1.6, 6 runs (100 atoms): 1,506 to 5,139 s each on 4 vCPUs (AMD EPYC, Intel Xeon).", "r²SCAN+rVV10 relaxation in our DFT code, 6 runs (100 atoms): 77 to 178 s each on 8 vCPUs (AMD EPYC, Intel Xeon).", "r²SCAN optical spectrum and HSE06 levels in our DFT code, 6 runs (100 atoms): 132 to 432 s each on 16 vCPUs (AMD EPYC, Intel Xeon)."]}